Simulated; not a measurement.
{"material": "amorphous SiO₂/largely crystalline HfO₂ with an oxide layer of 50% Ba and 50% La, at 3.6×10¹⁴ cations/cm²", "family": "thinner and thicker dipole layers between amorphous silica and largely crystalline hafnia", "design": {"dopant": "La", "codopant": "Ba", "share": 50, "cations": 4}, "added_cations_1e14_per_cm2": {"Ba": 1.81, "La": 1.81}, "method": "Learned potentials made this structure. NEP89 quenched the two films, and PET-MAD relaxed them, and then, with every mass set to 25 u, melted the middle of the stack at 5000 K, held it at 3200 K for 4.5 ps, cooled it to 1400 K in 9 ps and then to 100 K, and relaxed it. r²SCAN at 500 eV (PAW, Γ point, dipole correction) then relaxed it for up to 12 steps, towards 0.12 eV/Å. Atoms tagged 0 stayed where the potentials put them, and those tagged 2 moved as one body. The undoped stacks' and crystalline oxides' values were calculated beforehand in the DFT code, with the same PAW files. A threshold shift is the vacuum step of a blank, which is the same stack with a layer of HfO₂, less this stack's. The blank's layer has as many cations as this one. What HSE06 adds to the blank is taken from a blank with eight. No cell was tested for whether bonds still join the silica to the hafnia.", "check_against_measurements": "At this dose the method failed its check. With La, Al and Y, mean shifts from the blank were 0.165 V off, where predicting no shift gives 0.166, though the three came out in the measured order. From the stack with no layer, which wasn't the check's zero, they were 0.05 V off. The measured values were interpolated or scaled from other doses, and the other elements and quantities are unchecked at this one. No measured shift was compared for Ba. Measured with La alone, in other stacks: −55 mV for each 10¹⁴/cm² (Suarez-Segovia et al., IEEE Electron Device Letters), and −0.35 V from a cap of unknown dose (Sato et al., VLSI Symposium 2008).", "limits": "There is no silicon channel, gate metal or fixed charge, and the layer was put at the interface by hand. The potentials have no explicit long-range electrostatics. PET-MAD's energies favour large dipoles more than r²SCAN's do, so it probably exaggerates differences between layers. The slab's free faces can set its gap. The melt's height is fixed by an assumed volume for each oxide, which the added thickness mostly repeats.", "note": "This is one small glass. Its step scatters from glass to glass by 0.6 to 1.2 V, depending on the layer, so only the mean of many is a prediction. A state's shares are as the DFT code divides it among the atoms, and another division would give other shares.", "zero_of_the_shifts": "The blank only adds HfO₂ to HfO₂, which should shift nothing, yet its vacuum step lies 0.21 ± 0.05 V from that of the stack with no layer, for an unknown cause. So the zero of these shifts is unsure by about that much, and those from the blank were mostly more negative than the measured ones.", "threshold_shift_of_all_cells_V": {"mean": -0.642, "standard_error": 0.069, "cells": 128, "mean_from_the_stack_with_no_layer": -0.429}, "r2SCAN": {"vacuum_step_hafnia_less_silica_eV": -1.445, "slab_gap_eV": 3.75, "highest_filled_state_shares": {"O": 0.92, "Si": 0.03, "Hf": 0.01, "La": 0.02, "Ba": 0.03}, "lowest_empty_state_shares": {"O": 0.38, "Si": 0.0, "Hf": 0.62, "La": 0.0, "Ba": 0.0}, "threshold_shift_V": -0.347, "largest_force_left_eV_per_angstrom": 0.081, "dopants": {"Ba": {"effective_coordination_number": 3.82, "oxygen_bond_angstrom": 2.566, "share_of_its_oxygens_on_Si": 0.38, "share_of_its_oxygens_on_Hf": 0.5}, "La": {"effective_coordination_number": 4.7, "oxygen_bond_angstrom": 2.345, "share_of_its_oxygens_on_Si": 0.56, "share_of_its_oxygens_on_Hf": 0.56}}, "Si_O_Si_bridges": 42, "oxygens_on_one_Si": 12, "O_O_bonds": 0}, "structure_from_the_learned_potentials": {"cell_angstrom": [10.5, 10.5, 28.0], "elements": "O Si O O O O O O O O O O O Si Si Si O O Si Si O O O O Si Si O Si Si O Si O Si O O O O Si O Si Si O O O Si O O O O O Si O O O O O O O Si O Si O Si O O Si Si Si Si O O O O Hf O O O Hf O O O Hf O O Hf O O Hf Hf O O Hf O O O O Hf O O O O Hf Hf O Hf O Hf Hf O Hf O O O Hf O O Hf O O Hf O O O Hf Hf O Hf O O O O Hf Hf O O Hf O O O O O Hf O O O La O La O O Ba Ba O", "tags": "100110001110111100110010000011100110110001111101011010011110000111001100121121222111221122211111122121222221211212221121221121112212211221112221111111111", "positions_angstrom": [[6.59, 0.082, 12.409], [8.002, 7.991, 6.116], [7.133, 3.147, 7.486], [7.866, 6.587, 9.597], [3.38, 8.259, 10.047], [8.863, 3.274, 5.579], [6.727, 7.056, 5.729], [1.797, 2.548, 8.566], [8.714, 1.738, 14.228], [4.915, 5.14, 12.476], [2.798, 5.884, 11.102], [3.029, 1.208, 6.652], [0.134, 10.03, 12.036], [6.529, 9.191, 13.393], [3.337, 5.544, 12.606], [3.51, 8.491, 13.773], [7.755, 9.486, 5.454], [6.931, 1.698, 5.23], [5.586, 3.887, 11.61], [3.839, 3.319, 17.636], [6.109, 5.636, 7.862], [7.339, 0.576, 7.59], [0.034, 2.912, 10.526], [2.779, 5.827, 8.467], [5.842, 5.8, 6.275], [6.678, 1.872, 8.357], [9.803, 2.257, 8.034], [6.895, 0.259, 6.031], [4.394, 9.536, 9.802], [2.396, 9.37, 12.985], [1.435, 0.141, 12.741], [10.271, 7.116, 8.247], [10.006, 3.238, 6.716], [4.01, 1.637, 13.392], [6.826, 9.797, 14.897], [5.298, 10.439, 6.034], [6.446, 4.471, 10.332], [6.918, 0.223, 10.79], [10.113, 4.796, 7.162], [2.876, 5.554, 6.867], [8.895, 7.682, 8.905], [6.754, 1.664, 9.983], [6.603, 3.192, 12.61], [6.043, 9.519, 10.074], [9.942, 10.073, 10.557], [4.035, 0.285, 10.802], [8.03, 8.326, 7.7], [4.341, 2.906, 11.148], [1.516, 6.285, 6.282], [1.169, 0.902, 14.177], [3.685, 1.55, 11.766], [4.183, 9.732, 8.199], [8.509, 0.229, 10.795], [0.881, 2.665, 6.067], [4.234, 6.1, 6.144], [9.536, 8.601, 10.053], [3.132, 6.896, 13.521], [4.958, 8.785, 13.174], [3.457, 6.618, 9.792], [3.01, 3.944, 6.674], [10.464, 6.344, 6.823], [6.355, 4.455, 5.459], [4.367, 0.51, 7.237], [2.562, 4.35, 13.412], [0.36, 0.426, 9.548], [6.433, 5.828, 9.417], [2.219, 2.569, 6.986], [7.271, 3.165, 5.874], [0.381, 2.073, 9.26], [5.077, 6.547, 9.91], [9.401, 7.14, 5.817], [5.075, 1.674, 8.139], [5.429, 6.883, 16.844], [9.122, 10.192, 22.342], [7.58, 10.106, 18.607], [0.29, 10.108, 18.81], [5.622, 8.728, 20.949], [9.211, 6.281, 18.466], [2.122, 0.951, 20.762], [2.123, 3.476, 20.951], [7.372, 0.985, 22.718], [7.609, 9.159, 16.749], [6.967, 3.812, 15.566], [2.223, 7.126, 17.035], [7.371, 7.609, 21.239], [3.87, 6.236, 22.71], [7.38, 7.367, 19.104], [2.463, 2.686, 14.555], [2.122, 10.193, 22.344], [3.873, 9.044, 22.77], [9.12, 0.945, 20.759], [5.644, 0.488, 18.561], [7.343, 2.068, 19.151], [5.191, 4.172, 17.961], [1.382, 1.534, 16.932], [3.747, 2.901, 16.043], [9.216, 0.808, 18.646], [3.872, 0.986, 22.714], [2.122, 8.726, 20.952], [9.165, 2.457, 17.177], [5.623, 6.202, 20.757], [1.901, 6.151, 18.709], [3.872, 2.361, 21.243], [9.122, 3.471, 20.954], [5.622, 4.945, 22.339], [7.369, 3.795, 22.769], [3.87, 7.612, 21.241], [0.453, 3.569, 17.542], [7.371, 9.043, 22.766], [3.923, 8.262, 17.185], [3.822, 2.102, 18.779], [0.373, 3.792, 22.769], [7.589, 4.951, 18.431], [5.623, 10.194, 22.342], [9.124, 8.722, 20.951], [0.369, 6.234, 22.719], [7.163, 3.267, 17.442], [5.667, 9.407, 17.305], [9.125, 6.195, 20.758], [1.911, 0.632, 18.643], [2.116, 6.2, 20.76], [3.873, 3.795, 22.769], [0.695, 3.287, 15.31], [10.09, 1.405, 15.484], [0.372, 7.606, 21.244], [3.911, 7.07, 19.059], [5.857, 6.126, 18.619], [3.557, 9.968, 18.393], [0.373, 9.042, 22.77], [7.371, 6.236, 22.71], [6.022, 1.595, 16.972], [2.122, 4.944, 22.342], [7.371, 2.358, 21.244], [0.338, 7.392, 19.097], [0.301, 4.866, 19.083], [0.372, 2.357, 21.243], [5.622, 3.478, 20.948], [10.01, 5.255, 16.854], [8.522, 7.423, 16.645], [0.377, 2.195, 19.161], [5.625, 0.952, 20.762], [9.122, 4.943, 22.343], [0.37, 0.983, 22.714], [9.196, 10.431, 16.572], [3.43, 8.821, 15.325], [7.298, 6.064, 14.692], [2.058, 1.385, 11.876], [6.347, 1.802, 14.477], [9.125, 5.634, 13.844], [2.494, 4.25, 17.85], [9.189, 3.566, 12.348], [0.529, 6.663, 14.971], [7.423, 7.919, 13.182]]}, "structure_after_r2SCAN": {"cell_angstrom": [10.5, 10.5, 28.0], "elements": "O Si O O O O O O O O O O O Si Si Si O O Si Si O O O O Si Si O Si Si O Si O Si O O O O Si O Si Si O O O Si O O O O O Si O O O O O O O Si O Si O Si O O Si Si Si Si O O O O Hf O O O Hf O O O Hf O O Hf O O Hf Hf O O Hf O O O O Hf O O O O Hf Hf O Hf O Hf Hf O Hf O O O Hf O O Hf O O Hf O O O Hf Hf O Hf O O O O Hf Hf O O Hf O O O O O Hf O O O La O La O O Ba Ba O", "tags": "100110001110111100110010000011100110110001111101011010011110000111001100121121222111221122211111122121222221211212221121221121112212211221112221111111111", "positions_angstrom": [[6.558, 0.18, 12.314], [8.002, 7.991, 6.116], [7.133, 3.147, 7.486], [7.858, 6.589, 9.596], [3.352, 8.296, 10.043], [8.863, 3.274, 5.579], [6.727, 7.056, 5.729], [1.797, 2.548, 8.566], [8.576, 1.844, 13.866], [4.873, 5.209, 12.4], [2.748, 5.935, 11.077], [3.029, 1.208, 6.652], [0.059, 10.044, 11.989], [6.53, 9.264, 13.222], [3.292, 5.607, 12.585], [3.54, 8.597, 13.562], [7.755, 9.486, 5.454], [6.931, 1.698, 5.23], [5.449, 3.93, 11.509], [3.891, 3.575, 17.332], [6.109, 5.636, 7.862], [7.339, 0.576, 7.59], [0.017, 2.829, 10.528], [2.779, 5.827, 8.467], [5.842, 5.8, 6.275], [6.678, 1.872, 8.357], [9.803, 2.257, 8.034], [6.895, 0.259, 6.031], [4.39, 9.554, 9.796], [2.385, 9.416, 12.775], [1.399, 0.183, 12.594], [10.271, 7.116, 8.247], [10.006, 3.238, 6.716], [3.857, 1.715, 13.252], [6.75, 9.832, 14.744], [5.298, 10.439, 6.034], [6.394, 4.508, 10.29], [6.901, 0.258, 10.716], [10.113, 4.796, 7.162], [2.876, 5.554, 6.867], [8.895, 7.682, 8.905], [6.745, 1.725, 9.97], [6.432, 3.158, 12.463], [6.04, 9.536, 10.025], [9.916, 10.065, 10.496], [4.072, 0.351, 10.738], [8.03, 8.326, 7.7], [4.187, 3.009, 11.0], [1.516, 6.285, 6.282], [1.112, 0.934, 14.022], [3.584, 1.626, 11.623], [4.183, 9.732, 8.199], [8.484, 0.231, 10.643], [0.881, 2.665, 6.067], [4.234, 6.1, 6.144], [9.539, 8.567, 10.064], [3.134, 6.994, 13.463], [4.992, 8.76, 12.911], [3.428, 6.658, 9.779], [3.01, 3.944, 6.674], [10.464, 6.344, 6.823], [6.355, 4.455, 5.459], [4.367, 0.51, 7.237], [2.534, 4.431, 13.387], [0.36, 0.381, 9.477], [6.405, 5.876, 9.405], [2.219, 2.569, 6.986], [7.271, 3.165, 5.874], [0.39, 2.034, 9.246], [5.054, 6.607, 9.882], [9.401, 7.14, 5.817], [5.075, 1.674, 8.139], [5.481, 7.135, 16.499], [9.159, 10.457, 21.988], [7.613, 10.345, 18.386], [0.362, 10.392, 18.345], [5.659, 8.993, 20.595], [9.265, 6.511, 18.096], [2.159, 1.216, 20.408], [2.16, 3.741, 20.596], [7.41, 1.25, 22.364], [7.609, 9.274, 16.587], [6.963, 3.947, 15.269], [2.246, 7.379, 16.679], [7.408, 7.874, 20.884], [3.907, 6.501, 22.356], [7.421, 7.654, 18.703], [2.391, 2.713, 14.529], [2.16, 10.458, 21.989], [3.91, 9.309, 22.416], [9.157, 1.21, 20.405], [5.681, 0.703, 18.306], [7.404, 2.325, 18.833], [5.234, 4.434, 17.673], [1.661, 1.92, 16.529], [3.909, 3.101, 15.766], [9.235, 1.035, 18.299], [3.909, 1.251, 22.36], [2.159, 8.991, 20.597], [9.185, 2.663, 16.848], [5.66, 6.467, 20.403], [1.932, 6.394, 18.346], [3.909, 2.626, 20.889], [9.159, 3.736, 20.6], [5.659, 5.21, 21.985], [7.406, 4.06, 22.415], [3.908, 7.877, 20.886], [0.482, 3.797, 17.169], [7.408, 9.308, 22.411], [3.94, 8.512, 16.895], [3.856, 2.394, 18.506], [0.41, 4.058, 22.415], [7.628, 5.217, 18.063], [5.66, 10.459, 21.988], [9.161, 8.988, 20.597], [0.406, 6.499, 22.365], [7.198, 3.501, 17.141], [5.692, 9.58, 17.158], [9.162, 6.46, 20.404], [1.971, 0.937, 18.285], [2.153, 6.465, 20.406], [3.91, 4.06, 22.414], [0.529, 3.409, 14.954], [9.926, 1.609, 15.102], [0.409, 7.871, 20.89], [3.943, 7.306, 18.715], [5.895, 6.376, 18.272], [3.568, 10.23, 18.088], [0.41, 9.307, 22.416], [7.408, 6.502, 22.356], [6.06, 1.796, 16.732], [2.159, 5.209, 21.988], [7.408, 2.623, 20.89], [0.373, 7.638, 18.742], [0.34, 5.103, 18.721], [0.41, 2.622, 20.889], [5.659, 3.743, 20.594], [10.071, 5.475, 16.493], [8.61, 7.602, 16.32], [0.42, 2.439, 18.787], [5.662, 1.217, 20.407], [9.159, 5.208, 21.988], [0.407, 1.248, 22.36], [9.112, 10.638, 16.274], [3.559, 9.142, 15.057], [7.191, 6.191, 14.399], [1.979, 1.366, 11.642], [6.18, 1.864, 14.323], [9.017, 5.717, 13.572], [2.538, 4.506, 17.47], [8.938, 3.767, 11.983], [0.397, 6.905, 14.587], [7.504, 8.072, 12.935]]}, "run_times": ["melt and quench of 2 cells with the learned potential PET-MAD, 64 runs (153 atoms): 1,863 to 4,908 s each on 4 vCPUs (AMD EPYC, Intel Xeon).", "r²SCAN relaxation, 128 runs (153 atoms): 119 to 816 s each on 16 vCPUs (AMD EPYC, Intel Xeon).", "HSE06 single point, 4 runs (153 atoms): 329 to 444 s each on 16 vCPUs (AMD EPYC)."]}